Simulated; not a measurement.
{"formula": "YTiO3", "space_group": "Cc", "property": "spontaneous polarisation and its reversal", "method": {"name": "r²SCAN+U (U = 1.4 eV on Ti), with a search for a non-polar structure from which the Berry phase could be followed, at 0 K", "program": "The DFT code, with our own scripts for that search", "known_error": "The error of these figures isn't known, since our tests against measurement counted no such run."}, "notes": ["References were sought only in the crystal's primitive cell. An antipolar order that needs a larger cell wasn't tried, and could lie far lower, even below the crystal.", "The remaining notes are on the crystal's structure and ground state.", "r²SCAN+U can choose the wrong magnetic order, or give one to a crystal that really has none.", "A U can give moments to a compound with one d electron that really has none, as it does the metal SrVO₃, and VO₂, whose ions really pair.", "With a U, an order of the d orbitals can distort a crystal far more than it really does."], "caution": "Some of these results are doubtful; see the notes after them.", "structure": {"cell": {"a": 10.591, "b": 6.117, "c": 11.811, "beta": 90.35}, "sites": [["Y", "4a", 0, 0.0021, 0], ["Y", "4a", 0.1618, 0.4982, 0.4586], ["Y", "4a", 0.3275, 0.0033, 0.0019], ["Ti", "4a", 0.1846, 0.1871, 0.7336], ["Ti", "4a", 0.3304, 0.3902, 0.2338], ["Ti", "4a", 0.4692, 0.1922, 0.734], ["O", "4a", 0.0047, 0.0045, 0.7166], ["O", "4a", 0.0064, 0.345, 0.0734], ["O", "4a", 0.158, 0.492, 0.2585], ["O", "4a", 0.1631, 0.1481, 0.9036], ["O", "4a", 0.1641, 0.193, 0.5625], ["O", "4a", 0.3184, 0.3535, 0.0717], ["O", "4a", 0.3299, 0.0105, 0.2122], ["O", "4a", 0.3444, 0.3228, 0.3923], ["O", "4a", 0.4808, 0.1782, 0.8961]], "relaxed_in": "r²SCAN+U (U = 1.4 eV on Ti)", "starting_structure": "a calculated one from the Alexandria database"}, "values": {"spontaneous_polarisation_μC_per_cm2": null, "switching_barrier_upper_bound_meV_per_atom": null, "polar_well_depth_upper_bound_meV_per_atom": null, "ideal_switching_field_upper_bound_MV_per_cm": null, "reference_energy_above_the_crystal_meV_per_atom": null, "reference_structure": {"space_group": "C2/c", "cell": {"a": 10.58, "b": 6.082, "c": 11.968, "beta": 90.33}, "sites": [["Y", "4a", 0, 0, 0], ["Y", "8f", 0.1633, 0.499, 0.4764], ["Ti", "4e", 0, 0.6928, 0.25], ["Ti", "8f", 0.1768, 0.1513, 0.2496], ["O", "4e", 0, 0.0119, 0.25], ["O", "8f", 0.0149, 0.329, 0.5801], ["O", "8f", 0.1591, 0.4959, 0.2746], ["O", "8f", 0.1623, 0.1841, 0.0884], ["O", "8f", 0.1769, 0.1417, 0.4127]]}}, "ground_state": {"method": "r²SCAN+U", "program": "dft", "energy_above_hull_meV_per_atom": 43, "magnetic_order": "antiferromagnetic", "kind_of_order_is_decided_in_this_method": false}, "notes_on_the_results": {"notes": ["No polarisation or barrier is given. The reference is a non-polar structure halfway to the reversed crystal, but its moments aren't the crystal's. Each atom is taken straight to a nearby place of its kind in the reversed copy, so routes on which a group turns far, and most on which layers slide, aren't tried.", "Relaxed with its symmetry held, the reference came out 25.6 meV per atom above the crystal. It is given with its own axes, origin and order of sites.", "With a U this crystal's electrons have several states, which weren't searched again in the reference. That could therefore lie lower, so its energy, the well's depth and the field aren't given as values. Where a reference slides back into the crystal, it is relaxed again from a symmetric filling of the orbitals, which can leave it tens of meV per atom too high.", "The remaining notes are on the crystal's structure and ground state.", "The crystal's relaxation began in space group P6_3cm with 30 atoms in the primitive cell, and didn't keep that symmetry.", "The crystal lies 43 meV per atom above another structure of this formula, a measured one (COD 2101923) in space group Pnma.", "The magnetic order is undecided, since the lowest states are too close to rank with confidence."]}, "run_times": {"this_property": ["r²SCAN+U relaxation, 2 runs (30 atoms, 50 k-points, spin-polarised): 12 min (22 steps) and 16 min (19 steps) on 16 vCPUs (Intel Xeon).", "r²SCAN+U single point, 3 runs (30 atoms, spin-polarised): from 40 s to 4.1 min (both of those: 96 k-points) on 16 vCPUs, summing to 7.0 min.", "r²SCAN+U single point with band energies, 4 runs (30 atoms, 96 k-points, spin-polarised): from 57 s (bands at 30 k-points) to 2.6 min (bands at 208 k-points) on 16 vCPUs, summing to 7.9 min.", "Together these used 11 vCPU-hours."]}}